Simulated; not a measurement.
{"formula": "Ba2Np2O7", "space_group": "Imma", "property": "magnetic ground state among collinear orders", "method": {"name": "r²SCAN", "program": "dft", "known_error": "On compounds of Ce, Yb and the actinides in our tests, it told rightly whether a magnet has a net moment or is an antiferromagnet in 29 of 41, and gave moments to 30 of 43 that have no magnetic order."}, "notes": ["The moments are spins alone, and a site's is that within a sphere whose radius is about 0.4 of its atom's shortest bond.", "A label such as Np1 counts that element's sites, in the structure's order.", "The values with spin–orbit coupling rest on a further run, with no atom moved and the spins started along c. All the others leave it out. A small change in an actinide's spin doesn't show that the coupling matters little.", "A partly filled 5f shell has several states in r²SCAN, and a calculation can end in one that is up to 0.1 eV per atom above the lowest, with another gap and another ranking of the magnetic orders.", "The moments on neptunium are the spins alone, without the orbital moment, which opposes the spin and is usually as large or larger. The real moments on neptunium, and their order, may be quite different, or they may vanish.", "r²SCAN puts the filled 5f levels of neptunium too high and the empty ones too low, so the real gap may be much wider than r²SCAN's, as it was by 1.5 to 2 eV in our tests of three dioxides.", "The ground state's two gaps alone don't show whether spin–orbit coupling has inverted the bands.", "With spin–orbit coupling a gap in r²SCAN is usually too narrow, unless the bands are inverted, so it needn't be nearer the real one than the gap without."], "caution": "Some of these results are doubtful; see the notes after them.", "values": {"magnetic_order": "ferromagnetic", "kind_of_order_is_decided_in_this_method": true, "net_moment_μB_per_formula_unit": 4.0, "magnetisation_T": 0.25, "site_moments_μB": {"Np1": 1.73, "Np2": 1.85, "O1": -0.05, "O2": -0.08, "O3": -0.05}, "with_spin_orbit": {"sizes_of_spin_moments_μB": {"Np": {"from": 1.62, "to": 1.74}}, "net_spin_moment_μB_per_formula_unit": 3.79}, "without_it_on_the_same_k_points": {"sizes_of_spin_moments_μB": {"Np": {"from": 1.73, "to": 1.85}}, "net_spin_moment_μB_per_formula_unit": 4.0}, "list_of_orders": [{"order": "parallel spins", "energy_meV_per_magnetic_atom": 0}, {"order": "spins opposed in half of the Np1–Np2 pairs at 4.03 Å, all of the Np2–Np2 pairs at 4.09 Å and none of the Np1–Np1 pairs at 5.64 Å", "energy_meV_per_magnetic_atom": 6.2}, {"order": "spins opposed in half of the Np1–Np2 pairs at 4.03 Å, all of the Np2–Np2 pairs at 4.09 Å and all of the Np1–Np1 pairs at 5.64 Å", "energy_meV_per_magnetic_atom": 6.2}]}, "structure": {"cell": {"a": 8.18, "b": 11.275, "c": 8.141}, "sites": [["Ba", "4a", 0, 0, 0], ["Ba", "4c", 0.25, 0.25, 0.25], ["Np", "4b", 0, 0, 0.5], ["Np", "4d", 0.25, 0.25, 0.75], ["O", "4e", 0, 0.25, 0.8414], ["O", "8h", 0, 0.0923, 0.288], ["O", "16j", 0.2067, 0.1204, 0.5642]], "relaxed_in": "r²SCAN", "starting_structure": "a guess, made by putting other elements into another crystal's structure, and relaxing or resizing it with learned potentials"}, "ground_state": {"method": "r²SCAN", "program": "dft", "energy_above_hull_meV_per_atom": 12}, "notes_on_the_results": {"notes": ["By their coarse meshes of k-points, the list's energies can be several meV off.", "The pairs that O bridges at over 140° are Np–O–Np at 4.09 Å (140°).", "This is the lowest state found from 13 collinear starts. The list's distances and energies, per Np, are from rougher runs with fewer k-points, on the structure relaxed from parallel spins. With the two compared states relaxed and with the full k-points, the best other state (spins opposed in half of the Np1–Np2 pairs at 4.03 Å, all of Np2–Np2 at 4.09 Å and all of Np1–Np1 at 5.64 Å) lies 5.7 meV per Np higher. The gap depends on the magnetic order: on the k-points of the final runs in r²SCAN, an order with opposed spins at +5.7 meV per Np has a gap about 0.3 eV wider than the given order's. The list leaves out further states, from +7.4 up.", "A run with spin–orbit coupling can settle in several states, so it was started both afresh and from the saved density of a run without the coupling. The two ended 2 meV per Np atom apart, which is too close to rank. The values with the coupling are those of the start from the density, and the fresh start had a gap of 0.62 eV. These starts can't rule out a still lower state. Each run that read the density was on the DFT code, and its time includes a repeat of the run that saved it."]}}